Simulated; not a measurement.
{"formula": "LaBe13", "space_group": "Fm-3c", "property": "relaxed structure and formation energy", "method": {"name": "r²SCAN", "program": "dft", "known_error": "On alloys and other crystals with few anions or none in our tests, it missed measured formation enthalpies by 0.05 eV per atom and volumes by 1.5% on average. Its competing phases and elements may have used one too. Put on one zero, their energies agreed within 0.13 meV per atom in nine of ten, but about one magnetic run in fifty ended in another state."}, "notes": ["A learned potential took the relaxation's first steps, and DFT finished it. No distortion of lower symmetry was looked for, except any that an order of spins or orbitals brings, so the crystal may be unstable against one.", "The hull is built from a list of measured and predicted phases of these elements, in the same method. Most of those were relaxed by a learned potential and then loosely by DFT, which in a few left the potential's cell as it was.", "The states at the Fermi level are averaged over about 0.1 eV.", "A label such as Be1 counts that element's sites, in the structure's order.", "The formation energy is relative to double hcp La and hcp Be.", "Our list of phases has no other structure of this formula, so none was compared."], "structure": {"cell": {"a": 10.408}, "sites": [["La", "8a", 0.25, 0.25, 0.25], ["Be", "8b", 0, 0, 0], ["Be", "96i", 0, 0.1117, 0.175]], "relaxed_in": "r²SCAN", "before_relaxation": {"source": "a calculated one from the Materials Project", "space_group": "Fm-3c", "cell": {"a": 10.407}, "sites": [["La", "8a", 0.25, 0.25, 0.25], ["Be", "8b", 0, 0, 0], ["Be", "96i", 0, 0.1122, 0.1752]]}}, "values": {"formation_energy_eV_per_atom": -0.141, "energy_above_hull_meV_per_atom": 0, "cohesive_energy_eV_per_atom": 3.95, "band_gap_eV": 0.0, "states_at_fermi_level_per_eV_per_atom": 0.2, "unenhanced_sommerfeld_coefficient_mJ_per_K2_per_mol_of_atoms": 0.46, "density_g_per_cm3": 3.02, "volume_Å3_per_atom": 10.07, "magnetic_order": "none", "dimensions_of_bonding": 3, "is_polar": false, "nearest_neighbours_Å": {"Be–Be": 2.16, "La–Be": 3.07}, "neighbours": {"La": "24 Be at 3.07 Å", "Be1": "12 Be at 2.16 Å [icosahedron]", "Be2": "10 Be at 2.16 to 2.32 Å and 2 La at 3.07 Å"}, "lowest_mixture_of_other_formulas": [{"formula": "LaBe11", "space_group": "I4_1/amd", "share_of_atoms": 0.857, "formation_energy_eV_per_atom": -0.069, "structure_is_by_analogy": true}, {"formula": "Be", "share_of_atoms": 0.143}], "energy_above_that_mixture_meV_per_atom": -81}, "measured": ["The measured Debye temperature is about 950 K, from the low-temperature heat capacity, on a single crystal (Hidaka et al., arXiv:1701.04539, 2017).", "The measured linear thermal expansion is 8.8 × 10⁻⁶/K, at 300 K, by x-ray diffraction, on a powder (Hidaka et al., arXiv:1804.10311, 2018).", "The measured superconducting critical temperature is about 0.6 K (quoted by Hidaka et al., arXiv:1804.10311, 2018).", "The measured Sommerfeld coefficient is 9.1 mJ/K² per mole of formula units, below 10 K, from the heat capacity, on a single crystal (Hidaka et al., arXiv:1701.04539, 2017).", "Measured: Sommerfeld coefficient 0.557 mJ/(K²·mol of atoms).", "Measured: Sommerfeld coefficient 0.65 mJ/(K² mol of atoms) (below 10 K, from the heat capacity, on a single crystal).", "Measured: band gap 0 eV (a metal, no gap).", "Measured: density 2.98 g/cm³ (X-ray density)."], "notes_on_the_results": {"notes": ["The relaxed crystal is itself among the listed phases, one from the Materials Project, and the Materials Project or the COD lists a sample in its space group.", "No moments survive from a start with parallel spins."]}, "run_times": {"relaxation_and_ground_state": ["r²SCAN single point, 4 runs (28 atoms): from 7 s (5×5×5 k-mesh, light settings) to 11 s (4×4×4 k-mesh, spin-polarised) on 4 vCPUs (AMD EPYC), summing to 37 s.", "r²SCAN relaxation (28 atoms, 5×5×5 k-mesh, 6 steps): 8 s on 16 vCPUs (AMD EPYC).", "r²SCAN single point with band energies (28 atoms, 6×6×6 k-mesh, bands at 47 k-points): 6 s on 16 vCPUs (AMD EPYC).", "Together these used 6.2 vCPU-minutes."]}}